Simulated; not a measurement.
{"formula": "RuP4", "space_group": "P2_1/c", "property": "Seebeck coefficient against doping and temperature", "of": {"carriers": "holes"}, "method": {"name": "Boltzmann equation at a constant relaxation time, on r²SCAN's bands with spin–orbit coupling", "program": "The DFT code and BoltzTraP2 26.3.1", "known_error": "In our tests on 18 doped crystals with gaps under 1 eV in r²SCAN, it missed 76 measured coefficients by 24 μV/K in the median, and nine in ten by under 100."}, "notes": ["BoltzTraP2 interpolated the bands from 601 k-points that symmetry leaves distinct, and misses further points near the edges by about 1 meV.", "Each mass is that of one parabolic band with as many holes and the same conductivity or Seebeck coefficient. Those are of the holes alone, and count the undoped crystal's own among them.", "The values without an axis are for grains of all orientations side by side. In so low a symmetry the axes are the conductivity's principal ones, which are found anew at each doping and temperature.", "While one sign of carrier conducts, the coefficient depends on how the relaxation time changes with energy, and not on its length. The second set of values has scattering in proportion to the density of states, which in doped crystals missed measurements by more, nearly always falling short, and sometimes had the wrong sign.", "The highest power factor is sought among the dopings of 10¹⁷ to 10²¹ per cm³ that give the coefficient the carriers' own sign, and leave the Fermi level within 0.5 eV of the gap.", "Doping only moves the Fermi level in the static crystal's bands, which is crude at 10²¹ per cm³. Phonon drag and polarons are left out, and whether the crystal can be so doped or so heated isn't calculated."], "caution": "Some of these results are doubtful; see the notes after them.", "structure": {"cell": {"a": 4.703, "b": 4.691, "c": 7.122, "beta": 99.49}, "sites": [["Ru", "2a", 0, 0, 0], ["P", "4e", 0.2151, 0.1911, 0.7485], ["P", "4e", 0.3797, 0.6493, 0.0888]], "relaxed_in": "r²SCAN", "starting_structure": "a calculated one from the Materials Project"}, "values": {"net_doping_per_cm3": [1e+18, 1e+19, 1e+20, 1e+21], "seebeck_coefficient_microvolt_per_K": {"300 K": [598, 402, 218, 77], "600 K": [699, 502, 307, 128], "900 K": [271, 525, 352, 162]}, "seebeck_coefficient_with_scattering_by_density_of_states_microvolt_per_K": {"300 K": [491, 299, 138, 47], "600 K": [620, 424, 235, 84], "900 K": [355, 472, 291, 114]}, "seebeck_coefficient_by_axis_microvolt_per_K": {"best conducting": {"300 K": [605, 408, 223, 79], "600 K": [704, 506, 311, 130], "900 K": [405, 539, 353, 162]}, "second": {"300 K": [581, 385, 207, 74], "600 K": [690, 495, 301, 126], "900 K": [30, 501, 350, 160]}, "third": {"300 K": [604, 407, 222, 76], "600 K": [699, 502, 306, 127], "900 K": [329, 521, 350, 164]}}, "conductivity_over_relaxation_time_1e18_per_ohm_m_s": {"300 K": [0.046, 0.46, 4.4, 39], "600 K": [0.04, 0.4, 4.0, 35], "900 K": [0.098, 0.36, 3.4, 31]}, "conductivity_over_relaxation_time_by_axis_1e18_per_ohm_m_s": {"best conducting": {"300 K": [0.068, 0.68, 6.7, 62], "600 K": [0.062, 0.62, 6.2, 56], "900 K": [0.13, 0.56, 5.4, 49]}, "second": {"300 K": [0.037, 0.37, 3.4, 28], "600 K": [0.029, 0.29, 2.9, 25], "900 K": [0.09, 0.26, 2.5, 22]}, "third": {"300 K": [0.032, 0.32, 3.2, 27], "600 K": [0.029, 0.29, 2.9, 25], "900 K": [0.07, 0.26, 2.5, 22]}}, "undoped_seebeck_coefficient_microvolt_per_K": {"600 K": 105, "900 K": 71}, "undoped_seebeck_coefficient_with_scattering_by_density_of_states_microvolt_per_K": {"600 K": 342, "900 K": 206}, "undoped_seebeck_coefficient_by_axis_microvolt_per_K": {"best conducting": {"600 K": 256, "900 K": 178}, "second": {"600 K": -251, "900 K": -187}, "third": {"600 K": 385, "900 K": 267}}, "undoped_conductivity_over_relaxation_time_1e18_per_ohm_m_s": {"600 K": 0.0022, "900 K": 0.089}, "undoped_conductivity_over_relaxation_time_by_axis_1e18_per_ohm_m_s": {"best conducting": {"600 K": 0.0029, "900 K": 0.11}, "second": {"600 K": 0.0024, "900 K": 0.092}, "third": {"600 K": 0.0015, "900 K": 0.06}}, "undoped_carriers_of_each_sign_per_cm3": {"600 K": 3.1e+16, "900 K": 1.4e+18}, "fermi_level_below_the_valence_band_top_eV": {"300 K": [-0.1, -0.04, 0.03, 0.15], "600 K": [-0.28, -0.16, -0.03, 0.13], "900 K": [-0.43, -0.3, -0.12, 0.09]}, "conductivity_mass_in_electron_masses": {"300 K": [0.62, 0.62, 0.63, 0.72], "600 K": [0.7, 0.7, 0.71, 0.8], "900 K": [0.81, 0.81, 0.82, 0.91]}, "seebeck_mass_in_electron_masses": {"300 K": [2.3, 2.3, 2.4, 2.7], "600 K": [2.5, 2.5, 2.5, 2.5], "900 K": [2.4, 2.4, 2.4, 2.3]}, "highest_power_factor_over_relaxation_time_1e10_W_per_m_K2_s": {"300 K": 28, "600 K": 61, "900 K": 82}, "doping_at_that_power_factor_per_cm3": {"300 K": 4e+20, "600 K": 6e+20, "900 K": 8e+20}, "seebeck_coefficient_at_that_power_factor_microvolt_per_K": {"300 K": 121, "600 K": 162, "900 K": 177}, "gap_of_these_bands_eV": 0.95}, "ground_state": {"method": "r²SCAN", "program": "dft", "energy_above_hull_meV_per_atom": 17, "magnetic_order": "none"}, "notes_on_the_results": {"notes": ["The undoped crystal's own electrons and holes change the coefficient by 10 μV/K or more up to 10¹⁹ per cm³ at 900 K, and the second set's often at heavier doping and lower temperature too. Those values hang on the gap, and on giving electrons and holes the same relaxation time. r²SCAN usually makes a gap too narrow. HSE06 gives these bands a gap of 1.49 eV.", "The bands have a gap of 0.95 eV, against a gap of 0.96 eV without spin–orbit coupling.", "Within 0.3 eV of their top, the valence bands have maxima at a point near k = (0.5, 0.45, 0) (2 valleys), at a point near k = (0.27, 0.31, −0.38) (4 valleys, 0.02 eV lower) and at the zone-boundary point k = (0.5, 0.5, 0) (one valley, 0.02 eV lower). Here k is in the reciprocal axes of the conventional cell. Valleys with a barrier of under 15 meV between them count as one.", "The undoped values hang on the gap, and the coefficient above all on the assumption that electrons and holes have the same relaxation time. At 600 K they hold only for a perfect crystal, since a real one's defects can outnumber so few carriers. At 300 K the gap is too wide for the sums to give them.", "The remaining notes are on the crystal's structure and ground state.", "The crystal lies 17 meV per atom above another structure of this formula, a measured one (COD 1534314) in space group P-1.", "At its size, the gap in r²SCAN is typically 20 to 40% too narrow, by our tests, and can be under half the real one."]}, "run_times": {"this_property": ["r²SCAN+SOC single point with band energies, 3 runs (10 atoms, 120 k-points): from 10 s (bands at 76 k-points) to 23 s (bands at 302 k-points) on 16 vCPUs (AMD EPYC), summing to 53 s.", "BoltzTraP2, band interpolation and Boltzmann transport (10 atoms, 8 bands, 601 irreducible k-points): 8 s on 4 vCPUs (AMD EPYC).", "BoltzTraP2, band interpolation and search for valleys (10 atoms, 8 bands, 601 irreducible k-points): 6 s on 4 vCPUs (AMD EPYC).", "Together these used 15 vCPU-minutes."]}}